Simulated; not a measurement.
{"series": "AlH3(N(CH3)3)* → AlH2(N(CH3)3)* + H* on IrAl(110)", "what_changes": "the layer that covers the face", "about": "These values are gathered from the members' own records, and the series may have further members that aren't given here. A pair of members is compared in the methods that have both. The methods disagree on it if two put it in opposite orders, each by more than any stated margin, and it's otherwise too close to tell if one is within that margin. Signs are counted likewise. A percentage is null where the mean size is within the margin. Agreement between methods doesn't show that they're right.", "quantities": [{"quantity": "the top above the free molecule, in eV", "methods_and_checks": ["Plane-wave PAW DFT. rev-vdW-DF2 made the structures and vibrations, from starts that learned potentials proposed, and r²SCAN+rVV10, optB88-vdW and RPBE are single points on those structures. optB88-vdW is close kin to rev-vdW-DF2, so their agreement shows little. RPBE has no dispersion, so it binds large fragments too weakly, to the slab and to each other. A star marks what is adsorbed. Energies are electronic, with no zero-point energy unless they say so. PET-MAD ran with D3 dispersion. A covered cell keeps its whole layer, and no barrier to getting through that is counted. Against 15 barriers of small molecules on Ru, Rh, Ir and NiAl, derived from measurements (three are those of functionals that match molecular beams, one of them RPBE), the mean absolute error was 0.41 eV (46% of the mean size) in rev-vdW-DF2, 0.50 (55%) in r²SCAN+rVV10, 0.35 (39%) in optB88-vdW and 0.16 (18%) in RPBE. On average rev-vdW-DF2 put the 7 from the gas 0.56 eV (77%) too low, the 5 splittings on the surface 0.29 eV (31%) too low and the 3 recombinations 0.28 eV (22%) too high. In rev-vdW-DF2, 29 differences between them of over 0.2 eV (0.87 on average) were 58% off, and 86% had the right sign. So rev-vdW-DF2 missed our pass mark (0.2 eV and 25%, with differences under 50% off and 85% right in sign). RPBE met it. Trends between faces are barely tested. No measured case had a halogen, a precursor or a large ligand, or was on Mo or a silicide. That check is of clean faces. Among spectators only two values were checked, water's binding among O on Ru and CO's barrier to burning among O on Rh (with 0.44 of a layer, against the measured 0.5), and the mean absolute error was 0.18 eV (20% of the mean size) in rev-vdW-DF2, 0.33 (37%) in r²SCAN+rVV10, 0.18 (21%) in optB88-vdW and 0.27 (30%) in RPBE. These are too few for a pass."], "members": [{"member": "none", "rev-vdW-DF2": -3.5, "r²SCAN+rVV10": -4.06, "optB88-vdW": -3.31, "RPBE": -2.6}, {"member": "CH2CHCH2*, 3 in the cell, or 2.9 a nm²", "note": "On the lowest proposed path DFT couldn't converge this step's saddle, so the barrier is only an estimate, which may be too high or too low. Its own record lists doubts.", "r²SCAN+rVV10": -3.13, "optB88-vdW": -2.31, "RPBE": -1.09}, {"member": "PF3*, 3 in the cell, or 2.9 a nm²", "note": "Its own record lists doubts.", "rev-vdW-DF2": -3.1, "r²SCAN+rVV10": -3.69, "optB88-vdW": -2.97, "RPBE": -1.73}, {"member": "Al*, 4 in the cell, or 3.9 a nm²", "note": "The Al–H distance is already 2.06 Å in the minimum before this saddle, which is past what counts as a bond. Its own record lists doubts.", "r²SCAN+rVV10": -2.02, "optB88-vdW": -1.68, "RPBE": -1.09}, {"member": "Cl*, 7 in the cell, or 6.8 a nm²", "note": "Its own record lists doubts.", "rev-vdW-DF2": -3.17, "r²SCAN+rVV10": -3.61, "optB88-vdW": -3.14, "RPBE": -1.8}, {"member": "F*, 10 in the cell, or 9.8 a nm²", "note": "Its own record lists doubts. ", "rev-vdW-DF2": -4.52, "r²SCAN+rVV10": -4.99, "optB88-vdW": -4.49, "RPBE": -3.38}, {"member": "Ir*, 16 in the cell, or 15.6 a nm²", "note": "Its own record lists doubts.", "rev-vdW-DF2": -3.93, "r²SCAN+rVV10": -4.52, "optB88-vdW": -3.78, "RPBE": -2.86}]}]}